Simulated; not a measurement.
{"formula": "Rb2In3", "space_group": "I4/mmm", "property": "spin–orbit splittings at the band edges", "method": {"name": "r²SCAN with spin–orbit coupling", "program": "dft", "known_error": "In our tests on 11 semiconductors with no atom heavier than tellurium, r²SCAN's split-off energies were typically 5% under the measured ones (in Carrier and Wei, arXiv:cond-mat/0403409), while its gaps are usually too narrow, and its spin splittings have had only one test against measurement (Sakano et al., arXiv:1205.3005)."}, "notes": ["The bands, and so the gap, were made self-consistent with spin–orbit coupling, with no atom moved.", "The crystal has an inversion, which with time reversal keeps every level twofold, so no band's spins are split.", "Coordinates of k are in the reciprocal axes of the conventional cell."], "caution": "The crystal's structure or ground state is in some doubt; see the notes after the results.", "structure": {"cell": {"a": 6.914, "c": 15.941}, "sites": [["Rb", "4d", 0, 0.5, 0.25], ["Rb", "4e", 0, 0, 0.3905], ["In", "4e", 0, 0, 0.1468], ["In", "8i", 0.2956, 0, 0]], "relaxed_in": "r²SCAN", "starting_structure": "a calculated one from the Materials Project"}, "values": {"r²SCAN_gap_without_the_coupling_eV": 0.28, "r²SCAN_gap_with_the_coupling_eV": 0.26, "valence_top_at": "zone-boundary point k = (0.5, 0.5, 0.5)", "conduction_bottom_at": "zone-boundary point k = (0.5, 0.5, 0.5)", "valence_spin_splitting_meV": 0, "valence_spin_splitting_coefficient_α_eV_Å": 0, "conduction_spin_splitting_meV": 0, "conduction_spin_splitting_coefficient_α_eV_Å": 0}, "ground_state": {"method": "r²SCAN", "program": "dft", "energy_above_hull_meV_per_atom": 0, "magnetic_order": "none"}, "notes_on_the_results": {"notes": ["Without the coupling, neither edge is a threefold level that lies clear of the other bands, so no split-off energy is given.", "The remaining notes are on the crystal's structure and ground state.", "In r²SCAN, a gap as narrow as this crystal's is often half the real one, or less."]}, "run_times": {"this_property": ["r²SCAN+SOC single point with band energies (10 atoms, 36 k-points, with a search for the band edges over many further k-points): 15 s on 16 vCPUs (AMD EPYC)."]}}